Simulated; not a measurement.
{"what": "the O 1s and Si 2p XPS lines at a defect", "defect": "interstitial H", "place": "1.3 Å into the amorphous SiO₂ from interface 1, amorphous Hf₀.₅Zr₀.₅O₂ under amorphous SiO₂", "stack": "amorphous Hf₀.₅Zr₀.₅O₂ on amorphous SiO₂", "series": ["XPS lines: interstitial H beside site 44 in a stack of amorphous HfO₂ on amorphous SiO₂, and in stacks of the same bonding, by the share of Zr among Hf and Zr"], "model": "The clean cell has 225 atoms and is 11.0 × 11.0 Å in the plane. It repeats 12 Å of amorphous Hf₀.₅Zr₀.₅O₂ and 12 Å of amorphous SiO₂, with no vacuum. The periodic stack has 12 Å of amorphous Hf₀.₅Zr₀.₅O₂ and 12 Å of amorphous SiO₂, with two abrupt interfaces and no hydrogen. Both glasses were melted and quenched together, with walls to keep their cations from mixing, on the learned potential NEP89, and then annealed on the learned potential PET-MAD, while a restraint kept the layers from polarising along the normal. This one was chosen from 12 that r²SCAN relaxed, by their energies, gaps, built-in fields and odd coordinations. It was made with Hf, of which Zr then replaced half. r²SCAN aged it by keeping whichever of 483 local disturbances lowered it, and relaxed its atoms and its period at a fixed area. It is one model of many possible local structures.", "method": "XPS binding energies by ΔSCF in VASP 6.6.1, with plane waves to 420 eV and PAW potentials, in the screened hybrid HSE06, the meta-GGA r²SCAN and the GGA PBEsol, each self-consistent. A binding energy is the total energy with one core electron taken from one atom, less the ground state's, with the atoms held. The valence electrons relax about the hole. The hole is spherical and has no spin, and the other core electrons are frozen, so there are no multiplets, spin–orbit splittings, satellites or widths. The structures were relaxed beforehand in our DFT code's HSE06. The runs have the one k-point (¼, ¼, ¼). The electron leaves the cell, and the hole's periodic images are removed by this study's own solution of Komsa and Pasquarello's model, with the layers' calculated optical permittivities. That leaves a lone hole at its nearest interface, with the thick layer on each side going on for ever, and with any layer of under 8.5 Å between them as it is. No layer has free carriers. The defect has the lowest form that a search found near its site, from starts that were built by rule or proposed by learned potentials. It's named as it was built, and its bonds show what it became. Only a few of the added and near atoms have a hole. Most near ones were picked for a bond to an added atom or for the largest change of their potential in our DFT code, so they aren't typical. Each charge has the spin that a search for lower electronic states found in our DFT code, and keeps it with the hole. Of the charges that stayed at the defect, those given are up to three that HSE06 has lowest as the Fermi level crosses the gap of amorphous Hf₀.₅Zr₀.₅O₂, with the one at its top, and the neutral one of a bare O vacancy. None under −4 was tried, and those over +4 only for some impurities and added protons. The defect's own images are removed by that model too, with static permittivities, and its cell is lined up with the clean stack at the far atoms. The PAW files are H, Hf_sv_GW, O, Si_GW and Zr_sv. VASP's warning from BRMIX comes once, as a charged cell's run starts from neutral atoms' densities, and is harmless there. Where mixing didn't settle, a run went on by direct minimisation, and any error from FEXCP is that first try's.", "known_errors": "Against measurements, this study's HSE06 values (r²SCAN's at metals) were off on average by 0.32 eV (28.4%) in 55 shifts of atoms at interfaces or defects (with the right sign in 50 of the 51 of 0.3 eV or more), 0.33 eV (12.1%) in 16 shifts between layers (with the right sign in 16 of the 16 of 0.3 eV or more) and 0.42 eV (42% of a typical shift of 1 eV) in 38 lines counted from another element's or from a metal's Fermi level. Our marks are 25% with nine right signs in ten for each of the first two groups, and 0.5 eV for the third. By those, the first misses. Without GeO₂'s values, whose miss led us to change Ge's PAW file, the first group was 0.29 eV (26.6%) off, and the first misses. 49 more measured values have no calculated one. A measured peak's assignment to a bonding is itself often inferred, and some were measured on another shell, as Ga's and Ge's 3d. Of the shifts in the first two groups, O's 12 were 0.50 eV (32.1%) off; Si's 36 were 0.20 eV (10.8%) off. As a test of the frozen core, HSE06's shifts between gas molecules were set against all-electron ΔSCF in PySCF: O 1s was, on average over 15 shifts, 0.02 eV (1%) off; Si 2p was, on average over 5 shifts, 0.26 eV (12%) too large. In r²SCAN, a cell of twice the area moved six shifts in three clean stacks by up to 0.04 eV (4% of a shift of 1 eV), and a 4 × 4 mesh of k-points by up to 0.01. A shift between two layers includes this model's interface dipole. Its error can only be judged from the band offsets, which have the functional's own error too. Over this study's defects the size checks average 0.02, 0.03 and 0.07 eV at charges 0, ±1 and ±2 (about 9, 3 and 6% of the initial-state changes), though far-reaching forms have none. At ±3 and ±4, where few have one, the correction for the defect's images averages 0.4 eV (25%). No higher charge has one, so those are the least sure. ", "conventions": "A shift is positive where the binding energy is higher, and counts from a layer's mean line in the clean stack: O 1s from that of the amorphous Hf₀.₅Zr₀.₅O₂ and Si 2p from that of the amorphous SiO₂. A mean line is that of the layer's regular inner atoms, with their mean initial state and the mean screening of up to three of them. A shift's initial-state part is that of the core's Kohn–Sham level in the ground state, and its final-state part is the rest, which comes from how the hole is screened. Each binding energy is calculated as a difference from the same line in a gas, and put on an absolute scale by the measured O 1s at 539.9 eV in H₂O (as given in Huang, J. Chem. Theory Comput., 20, 7990, 2024) and Si 2p at 107.3 eV in SiH₄ (as given in Ozaki, arXiv:1607.05544, 2016). A shift uses no measured value. The valence edge of amorphous Hf₀.₅Zr₀.₅O₂ is its bulk's, at the layer's middle in the clean stack, in each functional's own bands, and a crystal's includes spin–orbit coupling. Its distance from this cell's last filled level is our DFT code's, with r²SCAN's for PBEsol. A measurement from the Fermi level is higher by that level's height over the edge. An IAO charge is an atom's charge in our DFT code's intrinsic atomic orbitals, in HSE06, without the hole. Atoms keep their numbers in the clean stack. A depth counts from the plane that divides two layers, which an interface's own atoms can lie on either side of. Interface 1 is amorphous Hf₀.₅Zr₀.₅O₂ under amorphous SiO₂. Interface 2 is amorphous Hf₀.₅Zr₀.₅O₂ over amorphous SiO₂. Added atoms follow the last. A change is an atom's binding energy with the defect, less its own in the clean stack. Places in Å count from the defect's centre, with z across the layers. In the model of the images the defect is three Gaussian charges of either sign, at that centre and 4 Å above and below it, which add up to its own and are fitted to the far atoms' levels. A size check is what a cell of twice the area, relaxed again, would add to a line's initial-state part, going by the potential at that atom in our DFT code's HSE06. The values don't include it.", "mean_lines_of_the_clean_stack": [{"line": "O 1s", "layer": "amorphous Hf₀.₅Zr₀.₅O₂", "inner_atoms": 40, "of_which_a_hole_counts_in_the_mean": 3, "shift_eV": "the zero", "O 1s binding energy from the valence edge of amorphous Hf₀.₅Zr₀.₅O₂, eV": {"HSE06": 527.39, "r²SCAN": 528.1, "PBEsol": 528.52}, "standard_deviation_of_their_initial_state_shifts_in_PBEsol_eV": 0.25, "slope_of_the_layer's_initial_state_shifts_along_z_in_PBEsol_eV_per_nm": -0.23, "part of the line that is screening by the other layers, in the continuum model, eV": 0.05}, {"line": "Si 2p", "layer": "amorphous SiO₂", "inner_atoms": 16, "of_which_a_hole_counts_in_the_mean": 3, "shift_eV": "the zero", "Si 2p binding energy from the valence edge of amorphous Hf₀.₅Zr₀.₅O₂, eV": {"HSE06": 100.14, "r²SCAN": 100.86, "PBEsol": 100.94}, "standard_deviation_of_their_initial_state_shifts_in_PBEsol_eV": 0.19, "slope_of_the_layer's_initial_state_shifts_along_z_in_PBEsol_eV_per_nm": -0.12, "part of the line that is screening by the other layers, in the continuum model, eV": -0.11}, {"line": "O 1s", "layer": "amorphous SiO₂", "inner_atoms": 34, "of_which_a_hole_counts_in_the_mean": 3, "shift_eV": {"HSE06": 1.87, "r²SCAN": 1.94, "PBEsol": 1.84}, "O 1s binding energy from the valence edge of amorphous Hf₀.₅Zr₀.₅O₂, eV": {"HSE06": 529.26, "r²SCAN": 530.05, "PBEsol": 530.36}, "standard_deviation_of_their_initial_state_shifts_in_PBEsol_eV": 0.18, "slope_of_the_layer's_initial_state_shifts_along_z_in_PBEsol_eV_per_nm": -0.12, "part of the line that is screening by the other layers, in the continuum model, eV": -0.1}], "the_same_atoms_in_the_clean_stack": [{"atom": "O44", "place": "1.5 Å into the amorphous SiO₂ from interface 1", "bonds_angstrom": {"Si154": 1.601, "Hf36": 2.008}, "bond_angles_degrees": [100], "iao_charge": -0.86, "O 1s shift, eV": {"HSE06": 0.16, "r²SCAN": 0.21, "PBEsol": 0.17}, "parts_of_PBEsol's_shift_eV": {"initial_state": -0.72, "final_state": 0.89}}, {"atom": "Si136", "place": "2.2 Å into the amorphous SiO₂ from interface 1", "bonds_angstrom": {"O48": 1.608, "O173": 1.615, "O88": 1.652, "O207": 1.662}, "iao_charge": 1.79, "Si 2p shift, eV": {"HSE06": -0.07, "r²SCAN": -0.1, "PBEsol": -0.12}, "parts_of_PBEsol's_shift_eV": {"initial_state": 0.14, "final_state": -0.26}}, {"atom": "O207", "place": "0.7 Å into the amorphous SiO₂ from interface 1", "bonds_angstrom": {"Si136": 1.662, "Hf36": 2.167, "Hf40": 2.342}, "bond_angles_degrees": [98, 113, 149], "iao_charge": -0.9, "O 1s shift, eV": {"HSE06": 0.87, "r²SCAN": 0.9, "PBEsol": 0.8}, "parts_of_PBEsol's_shift_eV": {"initial_state": 0.06, "final_state": 0.74}}], "with_the_defect": [{"charge": "+1", "net_spin_moment_mu_B": 0, "Fermi levels at which our DFT code's HSE06 has it lowest of the charges that stayed at the defect, in eV over the valence edge of amorphous Hf₀.₅Zr₀.₅O₂ where that layer comes nearest, in a gap of 5.31 eV": [0.0, 3.74], "place": "2.0 Å into the amorphous SiO₂ from interface 1", "new_bonds_angstrom": {"O44–H226": 0.96}, "atoms_with_a_hole": [{"atom": "O44", "which": "bonded to the added H", "place": "1.6 Å into the amorphous SiO₂ from interface 1", "bonds_angstrom": {"H226": 0.963, "Si154": 1.675, "Hf36": 2.24}, "bond_angles_degrees": [96, 118, 130], "iao_charge": -0.78, "O 1s shift, eV": {"HSE06": 3.8, "r²SCAN": 3.82, "PBEsol": 3.59}, "parts_of_PBEsol's_shift_eV": {"initial_state": 1.86, "final_state": 1.73}, "change_eV": {"HSE06": 3.64, "r²SCAN": 3.61, "PBEsol": 3.42}, "parts_of_PBEsol's_change_eV": {"initial_state": 2.58, "final_state": 0.84}, "size_check_eV": -0.18}, {"atom": "Si136", "which": "3.4 Å from the defect's centre", "place": "2.3 Å into the amorphous SiO₂ from interface 1", "bonds_angstrom": {"O48": 1.6, "O173": 1.61, "O207": 1.647, "O88": 1.65}, "iao_charge": 1.8, "Si 2p shift, eV": {"HSE06": 0.2, "r²SCAN": 0.17, "PBEsol": 0.14}, "parts_of_PBEsol's_shift_eV": {"initial_state": 0.37, "final_state": -0.23}, "change_eV": {"HSE06": 0.27, "r²SCAN": 0.26, "PBEsol": 0.25}, "parts_of_PBEsol's_change_eV": {"initial_state": 0.23, "final_state": 0.02}, "size_check_eV": -0.19}, {"atom": "O207", "which": "3.5 Å from the defect's centre", "place": "0.9 Å into the amorphous SiO₂ from interface 1", "bonds_angstrom": {"Si136": 1.647, "Hf36": 2.09, "Hf40": 2.578}, "bond_angles_degrees": [93, 123, 143], "iao_charge": -0.9, "O 1s shift, eV": {"HSE06": 1.25, "r²SCAN": 1.27, "PBEsol": 1.14}, "parts_of_PBEsol's_shift_eV": {"initial_state": 0.4, "final_state": 0.74}, "change_eV": {"HSE06": 0.37, "r²SCAN": 0.36, "PBEsol": 0.34}, "parts_of_PBEsol's_change_eV": {"initial_state": 0.34, "final_state": 0.0}, "size_check_eV": -0.2}], "near_atoms_angstrom": {"H226": [0.0, 0.0, 0.0], "O44": [0.62, 0.61, -0.42], "Si154": [2.25, 0.21, -0.42], "O206": [2.28, -1.35, -0.24], "O110": [0.57, 0.25, 2.62], "O200": [-1.49, -1.23, 1.97], "Hf36": [0.59, 1.54, -2.45], "O210": [0.08, -0.22, -3.05], "O88": [-1.1, 2.92, 0.14], "O192": [-3.27, -0.26, 0.35], "O197": [3.08, 0.99, 0.68], "O173": [0.97, 2.69, 1.65], "O162": [2.65, 0.72, -1.89], "Si152": [-0.73, -0.52, 3.24], "Si136": [0.48, 3.38, 0.28], "O207": [1.24, 3.04, -1.15], "O179": [-2.85, 1.25, -1.79]}, "PBEsol's initial-state changes of the near atoms' lines, with no hole, eV": {"O44 1s": 2.58, "Si154 2p": 1.06, "O206 1s": 0.68, "O110 1s": 0.49, "O200 1s": 0.49, "Hf36 4f": 0.64, "O210 1s": 0.35, "O88 1s": 0.36, "O192 1s": 0.36, "O197 1s": 0.64, "O173 1s": 0.43, "O162 1s": 0.54, "Si152 2p": 0.4, "Si136 2p": 0.23, "O207 1s": 0.34, "O179 1s": 0.29}}, {"charge": "−1", "net_spin_moment_mu_B": 0, "Fermi levels at which our DFT code's HSE06 has it lowest of the charges that stayed at the defect, in eV over the valence edge of amorphous Hf₀.₅Zr₀.₅O₂ where that layer comes nearest, in a gap of 5.31 eV": [3.75, 5.31], "place": "2.5 Å into the amorphous SiO₂ from interface 1", "new_bonds_angstrom": {"Hf28–O89": 2.38, "Si136–H226": 1.43}, "broken_bonds_angstrom": {"Zr39–O105": 3.1, "Si136–O207": 3.02}, "atoms_with_a_hole": [{"atom": "O44", "which": "2.3 Å from the defect's centre", "place": "1.4 Å into the amorphous SiO₂ from interface 1", "bonds_angstrom": {"Si154": 1.596, "Hf36": 1.998}, "bond_angles_degrees": [101], "iao_charge": -0.86, "O 1s shift, eV": {"HSE06": -0.26, "r²SCAN": -0.2, "PBEsol": -0.2}, "parts_of_PBEsol's_shift_eV": {"initial_state": -1.11, "final_state": 0.91}, "change_eV": {"HSE06": -0.42, "r²SCAN": -0.41, "PBEsol": -0.37}, "parts_of_PBEsol's_change_eV": {"initial_state": -0.39, "final_state": 0.02}, "size_check_eV": 0.0}, {"atom": "Si136", "which": "bonded to the added H", "place": "3.0 Å into the amorphous SiO₂ from interface 1", "bonds_angstrom": {"H226": 1.434, "O48": 1.604, "O173": 1.632, "O88": 1.644}, "iao_charge": 1.55, "Si 2p shift, eV": {"HSE06": -1.2, "r²SCAN": -1.19, "PBEsol": -1.13}, "parts_of_PBEsol's_shift_eV": {"initial_state": -0.96, "final_state": -0.17}, "change_eV": {"HSE06": -1.12, "r²SCAN": -1.09, "PBEsol": -1.02}, "parts_of_PBEsol's_change_eV": {"initial_state": -1.1, "final_state": 0.08}, "size_check_eV": -0.05}, {"atom": "O207", "which": "2.3 Å from the defect's centre", "place": "0.2 Å into the amorphous SiO₂ from interface 1", "bonds_angstrom": {"Hf40": 1.914, "Hf36": 1.982}, "bond_angles_degrees": [119], "iao_charge": -0.75, "O 1s shift, eV": {"HSE06": -1.22, "r²SCAN": -1.15, "PBEsol": -1.11}, "parts_of_PBEsol's_shift_eV": {"initial_state": -1.31, "final_state": 0.2}, "change_eV": {"HSE06": -2.1, "r²SCAN": -2.06, "PBEsol": -1.92}, "parts_of_PBEsol's_change_eV": {"initial_state": -1.38, "final_state": -0.54}, "size_check_eV": -0.02}], "near_atoms_angstrom": {"H226": [0.0, 0.0, 0.0], "Si136": [-1.12, 0.7, 0.56], "O44": [-1.02, -1.76, -1.09], "O207": [0.05, 0.72, -2.23], "O197": [1.33, -1.97, 0.3], "O48": [-0.87, 2.26, 0.27], "O173": [-1.07, 0.38, 2.16], "Si154": [0.42, -2.42, -0.94], "O88": [-2.64, 0.29, 0.11], "O45": [1.21, -0.79, 2.67], "Si144": [-0.38, -0.87, 2.9], "Hf36": [-0.86, -0.91, -2.9], "Si151": [2.04, -1.82, 1.73], "O162": [1.17, -1.93, -2.32], "O110": [-0.93, -2.32, 2.35], "O185": [2.3, 2.69, 1.11], "O46": [2.37, 2.35, -1.7]}, "PBEsol's initial-state changes of the near atoms' lines, with no hole, eV": {"Si136 2p": -1.1, "O44 1s": -0.39, "O207 1s": -1.38, "O197 1s": -0.15, "O48 1s": -0.17, "O173 1s": -0.27, "Si154 2p": -0.24, "O88 1s": -0.31, "O45 1s": 0.02, "Si144 2p": -0.36, "Hf36 4f": -0.59, "Si151 2p": -0.16, "O162 1s": -0.37, "O110 1s": -0.18, "O185 1s": -0.16, "O46 1s": -0.37}}], "agreement_of_the_functionals_on_the_changes": {"margin": 0.1, "all methods": {"on_each_atom's_sign": {"agree": 6, "disagree": 0}, "on_each_pair's_order": {"agree": 14, "disagree": 0, "too_close_to_tell": 1}}, "r²SCAN against HSE06": {"on_each_atom's_sign": {"agree": 6, "disagree": 0}, "on_each_pair's_order": {"agree": 14, "disagree": 0, "too_close_to_tell": 1}, "mean_difference": 0.005, "mean_absolute_difference_as_percent_of_the_mean_size": 1.6, "mean_absolute_difference_in_changes_between_atoms_as_percent_of_their_mean_size": 1.4}, "PBEsol against HSE06": {"on_each_atom's_sign": {"agree": 6, "disagree": 0}, "on_each_pair's_order": {"agree": 14, "disagree": 0, "too_close_to_tell": 1}, "mean_difference": 0.01, "mean_absolute_difference_as_percent_of_the_mean_size": 7.6, "mean_absolute_difference_in_changes_between_atoms_as_percent_of_their_mean_size": 7.3}}, "median minutes for one hole on 32 CPUs, with each functional starting from the last one's orbitals": {"PBEsol": 4.5, "r²SCAN": 4.6, "HSE06": 26.1}, "run_times": ["single points of the ground state in VASP, in PBEsol, then r²SCAN, then HSE06, 3 runs (225 to 226 atoms): 2,360 to 3,422 s each on 32 vCPUs (AMD EPYC, Intel Xeon).", "single points with a core hole in VASP, in PBEsol, then r²SCAN, then HSE06, 18 runs (225 to 226 atoms): 1,718 to 4,145 s each on 32 vCPUs (AMD EPYC, Intel Xeon)."]}